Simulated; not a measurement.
{"material": "amorphous SiO₂/largely crystalline HfO₂ with an oxide layer of 75% V and 25% Sn", "family": "dipole layers between amorphous silica and largely crystalline hafnia", "design": {"dopant": "Sn", "codopant": "V", "share": 75}, "added_cations_1e14_per_cm2": {"Sn": 1.81, "V": 5.44}, "method": "Learned potentials made this structure. NEP89 quenched the two films, and PET-MAD relaxed them, and then, with every mass set to 25 u, melted the middle of the stack at 5000 K, held it at 3200 K for 4.5 ps, cooled it to 1400 K in 9 ps and then to 100 K, and relaxed it. r²SCAN at 500 eV (PAW, Γ point, dipole correction) then relaxed it for up to 12 steps, towards 0.12 eV/Å. Atoms tagged 0 stayed where the potentials put them, and those tagged 2 moved as one body. The undoped stacks' and crystalline oxides' values were calculated beforehand in the DFT code, with the same PAW files. A threshold shift is the vacuum step of a blank, which is the same stack with a layer of HfO₂, less this stack's.", "check_against_measurements": "This method missed its check: for six elements, differences between mean shifts were 0.32 V off, where 0.25 was allowed and predicting no change gives 0.44. That supports a large change's direction, and not its size. The other quantities are unchecked. No measured shift was compared for Sn. No measured shift was compared for V.", "limits": "There is no silicon channel, gate metal or fixed charge, and the layer was put at the interface by hand. The potentials have no explicit long-range electrostatics. PET-MAD's energies favour large dipoles more than r²SCAN's do, so it probably exaggerates differences between layers. The slab's free faces can set its gap. The melt's height is fixed by an assumed volume for each oxide, which the added thickness mostly repeats.", "note": "This is one small glass. Its step scatters from glass to glass by 0.6 to 1.2 V, depending on the layer, so only the mean of many is a prediction. A state's shares are as the DFT code divides it among the atoms, and another division would give other shares.", "zero_of_the_shifts": "The blank only adds HfO₂ to HfO₂, which should shift nothing, yet its vacuum step lies 0.26 ± 0.05 V from that of the stack with no layer, for an unknown cause. So the zero of these shifts is unsure by about that much, and those from the blank were mostly more negative than the measured ones. This layer's mean shift is negative from the blank and positive from the stack with no layer, so the calculation doesn't show which way it moves a threshold.", "threshold_shift_of_all_cells_V": {"mean": -0.144, "standard_error": 0.078, "cells": 119, "mean_from_the_stack_with_no_layer": 0.134}, "r2SCAN": {"vacuum_step_hafnia_less_silica_eV": -1.921, "slab_gap_eV": 0.677, "highest_filled_state_shares": {"Si": 0.05, "O": 0.93, "Hf": 0.0, "Sn": 0.0, "V": 0.01}, "lowest_empty_state_shares": {"Si": 0.0, "O": 0.26, "Hf": 0.01, "Sn": 0.0, "V": 0.73}, "threshold_shift_V": 0.008, "largest_force_left_eV_per_angstrom": 0.535, "dopants": {"Sn": {"effective_coordination_number": 5.5, "oxygen_bond_angstrom": 2.088, "share_of_its_oxygens_on_Si": 0.3, "share_of_its_oxygens_on_Hf": 0.6}, "V": {"effective_coordination_number": 3.84, "oxygen_bond_angstrom": 1.721, "share_of_its_oxygens_on_Si": 0.3, "share_of_its_oxygens_on_Hf": 0.57}}, "Si_O_Si_bridges": 40, "oxygens_on_one_Si": 16, "O_O_bonds": 0}, "structure_from_the_learned_potentials": {"cell_angstrom": [10.5, 10.5, 30.0], "elements": "Si Si O O O O Si Si O Si Si Si O O Si O O O O O Si Si Si O Si Si O O Si Si O Si O O O O O Si Si O O O O O O O O O O O Si O Si O O O Si O O O Si O O O O O O O O Si Si O O O O O O O O Hf Hf O Hf Hf O O Hf O O Hf Hf O O O Hf O O O O O O O Hf O O Hf Hf Hf Hf O O Hf Hf O O O Hf Hf O O O O O O Hf O O Hf Hf O O O O Hf O O Hf O O O Hf O Hf O Sn O V O V O O O O O V O Sn V O O O O O O O O V V O O O", "tags": "010100010111011111010101011000001110111100011011101101011010000110011010122222112222222112211212121211111112222112212221112122121212211111221111111111111111111111111111111", "positions_angstrom": [[0.085, 1.847, 6.448], [0.999, 8.07, 9.442], [5.733, 1.923, 9.111], [2.534, 8.442, 13.087], [9.48, 2.924, 5.817], [9.494, 8.159, 6.388], [8.336, 3.964, 6.444], [8.902, 8.727, 12.584], [6.788, 7.422, 6.158], [2.875, 4.052, 13.81], [6.86, 1.068, 9.923], [4.116, 8.158, 12.93], [6.843, 3.628, 5.869], [6.373, 5.69, 13.326], [1.411, 9.288, 12.303], [5.37, 4.994, 10.754], [5.182, 2.928, 12.258], [4.647, 9.447, 12.01], [8.656, 5.58, 6.34], [2.996, 0.591, 19.035], [0.212, 9.227, 6.739], [1.022, 1.56, 13.35], [4.4, 2.756, 8.716], [6.857, 1.21, 11.534], [8.275, 7.118, 6.82], [8.755, 7.14, 9.962], [1.399, 8.925, 10.742], [4.267, 8.167, 5.377], [3.259, 9.254, 6.127], [3.869, 7.798, 8.495], [1.657, 8.867, 6.016], [5.261, 3.991, 6.13], [0.215, 0.787, 14.577], [7.863, 6.018, 10.757], [3.63, 3.223, 10.028], [4.216, 2.88, 5.505], [4.433, 6.799, 12.115], [6.618, 2.323, 12.655], [9.572, 6.23, 19.579], [4.304, 4.18, 14.592], [1.594, 2.156, 5.899], [10.28, 0.24, 6.252], [2.362, 7.375, 8.923], [4.813, 8.038, 9.744], [1.493, 0.638, 16.771], [8.092, 7.309, 8.44], [8.326, 1.458, 9.346], [2.035, 5.273, 14.426], [7.909, 3.298, 12.486], [3.715, 9.208, 7.698], [9.445, 3.515, 11.97], [6.582, 7.966, 11.598], [5.203, 6.975, 6.056], [9.937, 4.866, 12.771], [8.313, 3.641, 8.024], [10.496, 8.908, 12.952], [5.619, 8.98, 10.776], [0.012, 2.103, 8.05], [10.367, 6.906, 9.646], [4.516, 6.73, 7.496], [3.172, 1.799, 6.176], [5.078, 5.465, 5.43], [3.427, 1.845, 7.787], [8.056, 9.834, 13.296], [9.653, 3.496, 10.335], [3.462, 0.288, 5.62], [4.916, 3.97, 7.743], [6.386, 1.87, 14.238], [6.406, 10.012, 9.813], [9.313, 2.744, 8.918], [4.302, 3.912, 11.329], [0.502, 9.185, 8.358], [2.945, 9.499, 21.008], [4.325, 4.307, 22.81], [1.848, 2.552, 24.568], [4.657, 6.056, 24.622], [9.907, 2.549, 24.623], [1.848, 6.054, 24.569], [4.977, 2.226, 16.916], [1.478, 5.736, 16.226], [3.214, 9.553, 23.095], [7.097, 9.555, 24.567], [5.802, 7.802, 24.197], [0.551, 4.299, 24.198], [4.325, 0.804, 22.811], [1.797, 7.804, 22.609], [0.55, 7.8, 24.196], [0.315, 2.616, 20.713], [0.24, 5.46, 20.39], [0.553, 0.8, 24.198], [8.465, 9.552, 23.095], [1.967, 5.539, 18.402], [2.808, 6.124, 20.934], [9.577, 0.801, 22.81], [4.236, 2.237, 18.894], [7.047, 7.8, 22.61], [9.538, 9.712, 17.034], [1.848, 9.552, 24.568], [8.227, 9.507, 20.951], [7.099, 6.055, 24.569], [0.141, 0.936, 19.0], [5.258, 7.695, 18.875], [7.755, 4.726, 17.117], [1.352, 8.815, 15.616], [5.505, 2.364, 20.542], [1.584, 7.805, 20.5], [1.973, 4.382, 20.258], [3.214, 6.056, 23.095], [5.8, 0.803, 24.197], [4.656, 9.553, 24.622], [7.095, 2.552, 24.567], [4.206, 9.447, 19.407], [9.496, 9.658, 19.348], [9.908, 6.05, 24.62], [1.797, 4.303, 22.612], [7.033, 4.257, 18.92], [8.464, 2.55, 23.096], [8.465, 6.051, 23.095], [4.654, 2.556, 24.623], [8.264, 0.876, 19.187], [3.506, 6.301, 16.455], [7.708, 8.657, 18.592], [9.575, 4.299, 22.811], [2.208, 2.959, 18.586], [3.214, 2.555, 23.095], [7.047, 0.802, 22.611], [4.296, 4.404, 19.361], [5.8, 4.304, 24.198], [0.792, 2.397, 17.422], [7.045, 4.304, 22.612], [8.13, 2.603, 20.949], [1.797, 0.805, 22.61], [9.576, 7.802, 22.808], [6.729, 7.738, 20.456], [8.338, 6.354, 20.665], [10.288, 7.714, 19.382], [6.724, 0.698, 20.505], [5.676, 6.17, 20.95], [4.326, 7.805, 22.808], [9.907, 9.55, 24.622], [1.655, 0.877, 20.522], [2.924, 2.548, 20.949], [6.163, 4.314, 20.606], [0.505, 9.647, 20.705], [5.023, 6.002, 14.993], [10.395, 2.323, 12.507], [6.347, 1.736, 15.982], [6.084, 5.608, 16.634], [7.783, 9.204, 16.894], [9.127, 5.835, 18.092], [2.128, 2.588, 13.976], [4.748, 7.883, 14.419], [8.626, 7.22, 13.333], [6.75, 0.071, 16.42], [6.217, 6.224, 11.74], [5.646, 9.447, 20.853], [3.894, 6.254, 18.425], [0.476, 10.108, 15.862], [8.357, 5.006, 15.126], [0.724, 3.928, 16.293], [1.705, 0.388, 12.483], [3.033, 4.33, 12.222], [9.566, 3.213, 18.362], [10.43, 6.58, 15.255], [5.465, 0.498, 18.887], [7.582, 2.709, 16.521], [9.396, 2.285, 19.751], [9.36, 5.902, 14.109], [8.88, 8.461, 10.943], [2.738, 8.064, 18.889], [7.567, 7.984, 15.941]]}, "structure_after_r2SCAN": {"cell_angstrom": [10.5, 10.5, 30.0], "elements": "Si Si O O O O Si Si O Si Si Si O O Si O O O O O Si Si Si O Si Si O O Si Si O Si O O O O O Si Si O O O O O O O O O O O Si O Si O O O Si O O O Si O O O O O O O O Si Si O O O O O O O O Hf Hf O Hf Hf O O Hf O O Hf Hf O O O Hf O O O O O O O Hf O O Hf Hf Hf Hf O O Hf Hf O O O Hf Hf O O O O O O Hf O O Hf Hf O O O O Hf O O Hf O O O Hf O Hf O Sn O V O V O O O O O V O Sn V O O O O O O O O V V O O O", "tags": "010100010111011111010101011000001110111100011011101101011010000110011010122222112222222112211212121211111112222112212221112122121212211111221111111111111111111111111111111", "positions_angstrom": [[0.085, 1.847, 6.448], [1.052, 8.133, 9.463], [5.733, 1.923, 9.111], [2.626, 8.868, 13.218], [9.48, 2.924, 5.817], [9.494, 8.159, 6.388], [8.336, 3.964, 6.444], [8.966, 8.924, 12.56], [6.788, 7.422, 6.158], [2.901, 4.353, 13.669], [6.87, 1.081, 9.891], [4.21, 8.527, 13.077], [6.843, 3.628, 5.869], [6.533, 5.724, 13.147], [1.493, 9.517, 12.267], [5.247, 5.365, 10.667], [5.3, 3.215, 12.047], [4.69, 9.618, 11.926], [8.656, 5.58, 6.34], [3.188, 0.845, 18.647], [0.212, 9.227, 6.739], [1.117, 1.793, 13.316], [4.4, 2.756, 8.716], [6.819, 1.247, 11.494], [8.275, 7.118, 6.82], [8.807, 7.294, 9.94], [1.518, 8.993, 10.749], [4.267, 8.167, 5.377], [3.259, 9.254, 6.127], [3.869, 7.798, 8.495], [1.657, 8.867, 6.016], [5.261, 3.991, 6.13], [0.491, 1.111, 14.685], [7.959, 6.102, 10.719], [3.641, 3.339, 9.975], [4.216, 2.88, 5.505], [4.409, 6.958, 12.618], [6.66, 2.49, 12.479], [9.665, 6.42, 19.107], [4.324, 4.486, 14.418], [1.594, 2.156, 5.899], [10.28, 0.24, 6.252], [2.362, 7.375, 8.923], [4.752, 8.067, 9.783], [1.764, 0.409, 16.666], [8.092, 7.309, 8.44], [8.348, 1.473, 9.373], [2.013, 5.595, 14.147], [7.968, 3.418, 12.276], [3.715, 9.208, 7.698], [9.522, 3.635, 11.855], [6.558, 8.03, 11.53], [5.203, 6.975, 6.056], [10.022, 5.033, 12.536], [8.313, 3.641, 8.024], [10.579, 9.121, 12.928], [5.599, 9.059, 10.711], [0.012, 2.103, 8.05], [10.403, 7.002, 9.723], [4.516, 6.73, 7.496], [3.172, 1.799, 6.176], [5.078, 5.465, 5.43], [3.427, 1.845, 7.787], [8.154, 9.957, 13.39], [9.758, 3.551, 10.25], [3.462, 0.288, 5.62], [4.916, 3.97, 7.743], [6.387, 2.044, 14.029], [6.442, 10.02, 9.736], [9.313, 2.744, 8.918], [4.3, 4.141, 11.206], [0.502, 9.185, 8.358], [3.139, 9.732, 20.529], [4.46, 4.576, 22.332], [1.983, 2.821, 24.09], [4.792, 6.326, 24.143], [10.042, 2.819, 24.144], [1.983, 6.323, 24.09], [4.877, 2.38, 16.487], [1.519, 6.173, 15.934], [3.349, 9.823, 22.616], [7.232, 9.824, 24.088], [5.937, 8.072, 23.718], [0.686, 4.568, 23.719], [4.46, 1.074, 22.333], [1.932, 8.073, 22.131], [0.685, 8.069, 23.718], [0.462, 2.799, 20.245], [0.208, 5.369, 19.721], [0.688, 1.069, 23.719], [8.6, 9.822, 22.616], [2.187, 5.83, 17.995], [2.838, 6.365, 20.499], [9.712, 1.07, 22.332], [4.326, 2.507, 18.508], [7.182, 8.069, 22.131], [9.713, 9.873, 16.642], [1.983, 9.821, 24.09], [8.385, 9.759, 20.481], [7.234, 6.324, 24.091], [0.291, 1.166, 18.502], [5.468, 7.949, 18.393], [7.72, 4.989, 16.751], [1.397, 8.504, 15.722], [5.631, 2.627, 20.152], [1.826, 8.108, 20.005], [2.049, 4.614, 19.718], [3.349, 6.325, 22.617], [5.935, 1.072, 23.719], [4.791, 9.822, 24.143], [7.23, 2.821, 24.088], [4.414, 9.722, 18.914], [9.655, 9.87, 18.882], [10.043, 6.32, 24.141], [1.932, 4.572, 22.133], [7.177, 4.502, 18.584], [8.599, 2.819, 22.618], [8.6, 6.32, 22.616], [4.789, 2.826, 24.145], [8.447, 1.106, 18.714], [3.536, 6.682, 16.008], [7.879, 8.902, 18.117], [9.71, 4.568, 22.333], [2.261, 3.119, 18.055], [3.349, 2.824, 22.616], [7.182, 1.071, 22.132], [4.426, 4.664, 18.902], [5.934, 4.573, 23.72], [0.917, 2.526, 16.779], [7.18, 4.574, 22.134], [8.3, 2.817, 20.46], [1.932, 1.074, 22.132], [9.71, 8.071, 22.329], [6.895, 8.006, 19.979], [8.494, 6.617, 20.256], [10.478, 7.868, 19.003], [6.899, 0.999, 20.026], [5.785, 6.471, 20.492], [4.461, 8.074, 22.33], [10.042, 9.82, 24.143], [1.778, 1.145, 20.037], [3.063, 2.827, 20.45], [6.22, 4.587, 20.211], [0.679, 9.895, 20.214], [5.024, 6.377, 14.614], [10.418, 2.485, 12.53], [6.331, 1.864, 15.744], [5.984, 5.877, 16.398], [7.932, 9.351, 16.381], [9.115, 6.144, 17.625], [2.218, 2.852, 13.907], [4.991, 8.451, 14.5], [8.634, 7.363, 13.102], [6.798, 0.18, 16.07], [6.396, 6.306, 11.611], [5.826, 9.72, 20.355], [4.164, 6.487, 17.885], [0.77, 10.02, 15.693], [8.337, 5.039, 14.805], [0.864, 4.268, 16.04], [1.726, 0.635, 12.37], [3.02, 4.519, 12.067], [9.728, 3.37, 17.796], [10.307, 6.737, 14.989], [5.651, 0.829, 18.428], [7.479, 2.911, 16.321], [9.563, 2.512, 19.234], [9.337, 6.012, 13.849], [8.883, 8.643, 10.899], [2.974, 8.32, 18.404], [7.623, 8.023, 15.608]]}, "run_times": ["melt and quench of 2 cells with the learned potential PET-MAD, 64 runs (171 atoms): 2,137 to 6,844 s each on 4 vCPUs (AMD EPYC, Intel Xeon).", "r²SCAN relaxation, 128 runs (171 atoms): 112 to 1,856 s each on 16 vCPUs (AMD EPYC, Intel Xeon).", "HSE06 single point, 4 runs (171 atoms): 634 to 1,281 s each on 16 vCPUs (AMD EPYC, Intel Xeon)."]}